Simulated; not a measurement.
{"formula": "YMnO3", "space_group": "P2_1/m", "property": "electric field gradients and quadrupole couplings", "method": {"name": "r²SCAN+U (U = 1.7 eV on Mn)", "program": "dft", "known_error": "In our tests on 74 crystals, none a known magnet or with a U, 83 quadrupole couplings lay typically 10% from the measured ones, but small ones can be far off, and in four salts with nearly degenerate d orbitals Fe's Mössbauer splittings were mostly 1.6 to 3 times too large."}, "notes": ["The gradients are for atoms at rest. Vzz is the tensor's principal value of largest size. A coupling is the size of eQVzz/h, for the isotope's tabulated quadrupole moment Q (Stone, IAEA, INDC(NDS)-0833, 2021). A site's number counts its element's sites in the structure's order.", "The gradients are those of the magnetic state, whose order, uneven filling of the orbitals or slight distortion can give a site a gradient or an asymmetry that the structure's symmetry forbids. Where it makes a site's atoms differ, the largest is given. An NQR line leaves out the hyperfine field of that order, which would split it.", "The remaining notes are on the crystal's structure and ground state.", "In our tests on oxides, the gap in r²SCAN with a U missed measured ones by 0.5 eV on average, and was about as often too wide as too narrow.", "r²SCAN+U can choose the wrong magnetic order, or give one to a crystal that really has none."], "caution": "Some of these results are doubtful; see the notes after them.", "structure": {"cell": {"a": 5.792, "b": 3.716, "c": 6.079, "beta": 103.9}, "sites": [["Y", "2e", 0.0403, 0.25, 0.2543], ["Mn", "2e", 0.4932, 0.25, 0.716], ["O", "2e", 0.1579, 0.25, 0.6443], ["O", "2e", 0.4709, 0.25, 0.333], ["O", "2e", 0.8121, 0.25, 0.8939]], "relaxed_in": "r²SCAN+U (U = 1.7 eV on Mn)", "starting_structure": "a calculated one from the Alexandria database"}, "values": {"sites": {"Y": {"Vzz_1e21_V_per_m2": 6.28, "asymmetry": 0.02}, "Mn": {"Vzz_1e21_V_per_m2": 4.64, "asymmetry": 0.94, "Vzz_axis": "at 78° to its shortest bond (to O)", "isotope": "55Mn", "quadrupole_coupling_size_MHz": 37.1, "highest_NQR_line_MHz": 9.9}, "O1": {"Vzz_1e21_V_per_m2": 4.07, "asymmetry": 0.12, "isotope": "17O", "quadrupole_coupling_size_MHz": 2.52, "highest_NQR_line_MHz": 0.754}, "O2": {"Vzz_1e21_V_per_m2": 6.02, "asymmetry": 0.92, "isotope": "17O", "quadrupole_coupling_size_MHz": 3.73, "highest_NQR_line_MHz": 0.998}, "O3": {"Vzz_1e21_V_per_m2": 4.3, "asymmetry": 0.57, "isotope": "17O", "quadrupole_coupling_size_MHz": 2.66, "highest_NQR_line_MHz": 0.756}}}, "ground_state": {"method": "r²SCAN+U", "program": "dft", "energy_above_hull_meV_per_atom": 41, "magnetic_order": "antiferromagnetic"}, "notes_on_the_results": {"notes": ["By Löwdin's projections, Mn's d orbitals hold 5.06 electrons, and dxy + dx²−y² − (dxz + dyz)/2 − dz² is −0.33, with z along the axis of Vzz. These counts move charge from anions to cations, so they compare only between sites with like neighbours, and to about 0.03 electron. A positive imbalance makes Vzz more positive, but uneven p orbitals, which aren't counted, often outweigh it.", "Where the asymmetry is near 1, Vzz's sign and axis say little.", "The remaining notes are on the crystal's structure and ground state.", "The crystal lies 41 meV per atom above another structure of this formula, a measured one (COD 2011820) in space group P6_3cm.", "The electrons with a U may settle in several states, and this is the lowest that a search found in this cell."]}, "run_times": {"this_property": ["r²SCAN+U single point with electric field gradients (10 atoms, 300 k-points, spin-polarised): 23 s on 16 vCPUs (AMD EPYC).", "r²SCAN+U single point (10 atoms, 300 k-points, spin-polarised): 25 s on 16 vCPUs (AMD EPYC).", "Together these used 13 vCPU-minutes."]}}